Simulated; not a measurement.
{"formula": "ZnIn2Cl8", "space_group": "C2/m", "property": "band gap", "method": {"name": "HSE06, without phonons or spin–orbit coupling, but for the values that name the coupling", "program": "dft"}, "notes": ["Coordinates of k are in the reciprocal axes of the conventional cell."], "values": {"band_gap_eV": 4.27, "gap_type": "indirect", "valence_top_at": "zone-boundary point k = (0, 0, 0.5)", "conduction_bottom_at": "Γ", "least_direct_gap_eV": 4.35, "least_direct_gap_at": "Γ", "band_gap_with_spin_orbit_eV": 4.27}, "structure": {"cell": {"a": 12.391, "b": 7.473, "c": 6.213, "beta": 108.67}, "sites": [["Zn", "2a", 0, 0, 0], ["In", "4h", 0, 0.2582, 0.5], ["Cl", "4i", 0.1247, 0, 0.7498], ["Cl", "4i", 0.3739, 0, 0.2659], ["Cl", "8j", 0.1146, 0.2315, 0.2441]], "relaxed_in": "r²SCAN+rVV10", "starting_structure": "a calculated one from the Alexandria database"}, "ground_state": {"method": "r²SCAN+rVV10", "program": "dft", "energy_above_hull_meV_per_atom": 32, "band_gap_eV": 3.39, "magnetic_order": "none"}, "notes_on_the_results": {"notes": ["Spin–orbit coupling doesn't change the gap in r²SCAN on this structure, and so is taken not to change HSE06's."], "on_the_method": {"known_error": "In our tests on ten ionic halides to which it gave 4 to 6 eV, HSE06 was 1.1 to 2.6 eV narrower than the measured band gap."}}, "run_times": {"this_property": ["HSE06 single point with band energies (11 atoms, 3×3×3 k-mesh, bands at 6 k-points): 10 s on 16 vCPUs (Intel Xeon).", "r²SCAN single point, 2 runs (11 atoms): 11 s (36 k-points) and 23 s (150 k-points) on 4 vCPUs (Intel Xeon).", "r²SCAN single point with band energies (11 atoms, 36 k-points, bands at 88 k-points): 4 s on 16 vCPUs (AMD EPYC).", "r²SCAN single point with band energies (11 atoms, 36 k-points, bands at 28 k-points): 16 s on 4 vCPUs (Intel Xeon).", "r²SCAN+SOC single point with band energies (11 atoms, 36 k-points, with a search for the band edges over many further k-points): 5 s on 16 vCPUs (AMD EPYC).", "Together these used 8.4 vCPU-minutes.", "Of these, the runs added for a study of the band edges with spin–orbit coupling (methods run: r²SCAN, r²SCAN+SOC) used 5.7 vCPU-minutes.", "A calculation may also rest on runs that weren't added for it."]}}